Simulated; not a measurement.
{"formula": "Cs3Cr2SnCl9", "space_group": "C2", "property": "magnetic ground state among collinear orders", "method": {"name": "r²SCAN+U+rVV10 (U = 1 eV on Cr)", "program": "dft", "known_error": "On oxides and halides with a U in our tests, it told rightly whether a magnet has a net moment or is an antiferromagnet in 158 of 184, missed measured ordered moments by 0.3 μB on average, and gave an order to 10 of 11 that really have none. Its competing phases and elements may have used any of our builds. Put on one zero, their energies agreed within 0.13 meV per atom in nine of ten, but about one magnetic run in fifty ended in another state."}, "notes": ["The moments are spins alone, and a site's is that within a sphere whose radius is about 0.4 of its atom's shortest bond.", "The values with spin–orbit coupling rest on a further run, with no atom moved and the spins started along c. All the others leave it out.", "In our tests on five chlorides and bromides, the gap in r²SCAN with a U was up to 1.5 eV too narrow.", "With a U, an order of the d orbitals can distort a crystal far more than it really does."], "caution": "Some of these results are doubtful; see the notes after them.", "structure": {"cell": {"a": 12.617, "b": 7.442, "c": 9.093, "beta": 92.01}, "sites": [["Cs", "2a", 0, 0, 0], ["Cs", "4c", 0.1671, 0.4988, 0.6693], ["Cr", "4c", 0.165, 0.5001, 0.153], ["Sn", "2b", 0, 0.0014, 0.5], ["Cl", "2a", 0, 0.5047, 0], ["Cl", "4c", 0.0818, 0.7538, 0.3355], ["Cl", "4c", 0.0904, 0.2756, 0.3046], ["Cl", "4c", 0.179, 0.0009, 0.6848], ["Cl", "4c", 0.2417, 0.7308, 0.008]], "relaxed_in": "r²SCAN+U+rVV10 (U = 1 eV on Cr)", "starting_structure": "a calculated one from the Alexandria database"}, "values": {"magnetic_order": "ferromagnetic", "kind_of_order_is_decided_in_this_method": false, "net_moment_μB_per_formula_unit": 8.0, "magnetisation_T": 0.22, "site_moments_μB": {"Cr": 3.45}, "with_spin_orbit": {"sizes_of_spin_moments_μB": {"Cr": 3.45}, "net_spin_moment_μB_per_formula_unit": 8.0}, "without_it_on_the_same_k_points": {"sizes_of_spin_moments_μB": {"Cr": 3.45}, "net_spin_moment_μB_per_formula_unit": 8.0}, "list_of_orders_from_another_structure_or_filling": [{"order": "parallel spins", "energy_meV_per_magnetic_atom": 0}, {"order": "spins opposed in none of the Cr–Cr pairs at 5.02 Å and all at 7.53 Å", "energy_meV_per_magnetic_atom": 31}, {"order": "spins opposed in 1/6 of the Cr–Cr pairs at 5.02 Å and 1/3 at 7.53 Å", "energy_meV_per_magnetic_atom": 34}, {"order": "spins opposed in 1/3 of the Cr–Cr pairs at 5.02 Å and 2/3 at 7.53 Å", "energy_meV_per_magnetic_atom": 46}, {"order": "spins opposed in all of the Cr–Cr pairs at 5.02 Å and none at 7.53 Å", "energy_meV_per_magnetic_atom": 113}]}, "ground_state": {"method": "r²SCAN+U+rVV10", "program": "dft", "energy_above_hull_meV_per_atom": 21}, "notes_on_the_results": {"notes": ["By their coarse meshes of k-points, the list's energies can be several meV off.", "The runs in the list of orders had another structure, spin state or filling of the orbitals than the ground state, so their energies don't measure the coupling of its spins.", "The crystal's relaxation began in space group P-3m1 with 15 atoms in the primitive cell, and didn't keep that symmetry.", "The magnetic order is undecided, since the lowest states are too close to rank with confidence. One of them has opposed spins and no net moment, and the values are for another. The pairs that Cl bridges at over 140° are Cr–Cl–Cr at 4.93 Å (178°) and 5.16 Å (178°).", "This is the lowest state found from nine collinear starts. The list's distances and energies, per Cr, are from rougher runs with fewer k-points, on the structure to which parallel spins first relaxed. With the two compared states relaxed and with the full k-points, the best other state (spins opposed in 1/3 of the pairs at 5.02 Å and 2/3 at 7.53 Å) lies 0.3 meV per Cr higher. The list leaves out further states, from +60 up. In the list, the states at 0 and +34 are metals.", "Parallel spins gain 95 meV per Cr by a distortion that changes the crystal's symmetry, to which an opposed order led, and the comparison allows for that.", "The electrons with a U may settle in several states, and this is the lowest that a search found in this cell. The orbitals with a U have less symmetry than the starting structure, and the atoms were free to follow."]}}